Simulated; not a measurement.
{"formula": "Sc4TiGa5", "space_group": "P4/mmm", "property": "magnetic moments under pressure", "method": {"name": "r²SCAN, from cells of slightly less and more volume with the shape and atoms relaxed, at 0 K", "program": "dft", "known_error": "In our tests of r²SCAN on three strongly magnetic metals, the net moment's fall with pressure was within 12% of the measured one in two of them, but three times too small in YFe₂, and in 29 crystals whose d ln m/d ln V was 1 or more, another meta-GGA found no magnetic order in half, and typically differed by a factor of two in the rest."}, "notes": ["The remaining notes are on the crystal's structure and ground state.", "r²SCAN can give a metal moments that are too large, or that the real one lacks, and can choose the wrong order."], "caution": "Some of these results are doubtful; see the notes after them.", "structure": {"cell": {"a": 3.36, "c": 16.018}, "sites": [["Sc", "2g", 0, 0, 0.1901], ["Sc", "2g", 0, 0, 0.3965], ["Ti", "1a", 0, 0, 0], ["Ga", "1d", 0.5, 0.5, 0.5], ["Ga", "2h", 0.5, 0.5, 0.0864], ["Ga", "2h", 0.5, 0.5, 0.2933]], "relaxed_in": "r²SCAN", "starting_structure": "a calculated one from the Alexandria database"}, "values": {"log_moment_slope_with_log_volume": 1.21, "hydrostatic_bulk_modulus_GPa": 86.2}, "ground_state": {"method": "r²SCAN", "program": "dft", "energy_above_hull_meV_per_atom": 67, "magnetic_order": "antiferromagnetic", "kind_of_order_is_decided_in_this_method": false}, "notes_on_the_results": {"notes": ["With 2% less and more volume (steps of 0.02 in ln V), and the shape and atoms relaxed, in the same magnetic order, the pressure changes by +1.80 and −1.65 GPa, which is a bulk modulus of 86.2 GPa. Each 1% of volume changes a by 0.31% and c by 0.38%.", "The integral of the spin density's size, which is 0.15 μB per atom, changes by −2.46% when squeezed and by +2.36% when stretched, so d ln m/d ln V is 1.21.", "In this method a strain lowers the structure's energy, so it is mechanically unstable, and these results are for it with its symmetry kept.", "The remaining notes are on the crystal's structure and ground state.", "The magnetic order is undecided, since the lowest states are too close to rank with confidence."]}, "run_times": {"this_property": ["r²SCAN relaxation in a fixed cell, 7 runs (20 atoms, 242 k-points, spin-polarised): from 18 s (1 step) to 35 s (3 steps) on 16 vCPUs (AMD EPYC), summing to 3.2 min."]}}